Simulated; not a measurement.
{"material": "amorphous Be₀.₉Hf₀.₁O₁.₁ on Si", "family": "amorphous insulators on silicon, germanium and other cubic channels", "design": {"channel": "Si", "host": "Be", "guest": "Hf", "share": 0.1, "nitrogen": 0}, "what": "one periodic stack of amorphous Be₀.₉Hf₀.₁O₁.₁ and Si(001), with two interfaces", "formula": "Be67Hf7O97Si88", "method": "A stack is periodic, with two abrupt interfaces on Si(001), and has no native oxide, interlayer, hydrogen or fixed charge. The insulator has just enough extra anions to take the electrons of the faces' cut bonds. The insulator was melted and quenched between the faces by the learned potential PET-MAD, with every mass set to 25 u, under restraints that keep the channel whole, its back bonds free of anions, the anions apart and the film unpolarised. Then r²SCAN relaxed it for up to about eight steps at one k-point, with the channel's inner planes held, and lined up the two sides by the potentials at their atoms. The insulator's edges are medians over 6 cells of the glass alone, which PET-MAD quenched and r²SCAN relaxed. They are from PBE0 with 1/ε∞ of exact exchange, in one snapshot of PET-MAD's zero-point and 300 K vibrations. The channel's edges are HSE06's at r²SCAN's lattice, with the valence edge raised as spin–orbit coupling raises r²SCAN's. The code is our DFT code, but for the channel's lattice and spin–orbit shift and the glass's ε∞, which are VASP's.", "check_against_measurements": {"summary": "This method failed its check, against internal photoemission from one group on 12 channels and photoemission from seven groups on silicon. Between channels, a change in the insulator's conduction edge over the channel's valence edge was 0.68 eV off (root mean square), where 0.5 was allowed and predicting no change gives 0.70. A change of insulator was 0.69 eV off for electrons, against 0.64, and 0.87 for holes, against 0.92. Without silica, both were about twice as far off as predicting no change. Against internal photoemission, the conduction edges of insulators other than silica lay 0.5 eV too low on silicon, on average, and 0.5 eV too high on germanium. Barriers for holes were 0.7 eV too high on average, and Al₂O₃'s and HfO₂'s on silicon 0.9 to 2.3 eV too high. Nine of the alloy channels weren't compared, SiGe among them. The channel's gap, which the barrier for electrons subtracts, is unchecked, as are the density, the permittivity and the bonds.", "properties": {}}, "caveats": ["The potential feels no long-range field, and it sets where the ions near the interface end up, and so the interface's dipole. Melting eight pairs again in r²SCAN moved their mean barriers by up to 0.7 eV, and the standard errors leave that out.", "A stack has a gap if r²SCAN gives it over 0.3 eV at its one k-point. The others are averaged in, and the mean is unsound if they are the majority.", "By our own rule, a cell is partly crystallised if its cations' strongest Bragg peak is over half a perfect crystal's. Glassy ones have 0.15 to 0.4 of it, and some lie between.", "The hybrid's gaps of these glasses can miss those of real films by about 2 eV either way. Silica's is 9.9 eV against a measured 8.9 (Afanas'ev and Stesmans, 2000)."], "this_stack": {"electron_barrier_ev": 3.441, "hole_barrier_ev": 3.105, "r2scan_gap_at_one_k_point_ev": 0.027}, "mean_of_all_stacks": {"electron_barrier_ev": 2.727, "hole_barrier_ev": 3.819, "percent_with_a_gap": 80.0}, "partly_crystallised": false, "strongest_bragg_peak_of_the_cations": 0.172, "mean_atom_of_the_channel_faces": {"bonds_to_insulator_anions": 1.875, "bonds_to_insulator_cations": 0.0, "bonds_along_the_face": 0.125, "share_with_under_four_bonds": 0.0}, "largest_force_left_ev_angstrom": 0.136, "quench_ps": 15.0, "structure_from_learned_potential": {"lattice_angstrom": [[10.88, 0.0, 0.0], [0.0, 10.88, 0.0], [0.0, 0.0, 30.366]], "sites_fractional": [["Si", 0.9722, 0.9701, 0.45], ["Si", 0.2718, 0.2651, 0.4504], ["Si", 0.9789, 0.472, 0.4553], ["Si", 0.2787, 0.7682, 0.451], ["Si", 0.4882, 0.9733, 0.4466], ["Si", 0.7741, 0.2594, 0.4519], ["Si", 0.4806, 0.4714, 0.4509], ["Si", 0.77, 0.7593, 0.4445], ["Si", 0.1265, 0.3745, 0.4075], ["Si", 0.3804, 0.1249, 0.4053], ["Si", 0.1251, 0.8694, 0.4073], ["Si", 0.3778, 0.6201, 0.406], ["Si", 0.6292, 0.3695, 0.4069], ["Si", 0.8747, 0.1185, 0.4047], ["Si", 0.6261, 0.8673, 0.4012], ["Si", 0.8803, 0.6134, 0.4046], ["Si", 0.0018, 0.2487, 0.3606], ["Si", 0.2488, 0.9995, 0.3609], ["Si", 0.002, 0.7459, 0.36], ["Si", 0.2472, 0.5, 0.3603], ["Si", 0.5032, 0.2491, 0.3596], ["Si", 0.7483, 0.0003, 0.3583], ["Si", 0.4981, 0.7443, 0.3582], ["Si", 0.7476, 0.4984, 0.3596], ["Si", 0.125, 0.125, 0.3135], ["Si", 0.375, 0.375, 0.3135], ["Si", 0.125, 0.625, 0.3135], ["Si", 0.375, 0.875, 0.3135], ["Si", 0.625, 0.125, 0.3135], ["Si", 0.875, 0.375, 0.3135], ["Si", 0.625, 0.625, 0.3135], ["Si", 0.875, 0.875, 0.3135], ["Si", 0.0, 0.0, 0.2687], ["Si", 0.25, 0.25, 0.2687], ["Si", 0.0, 0.5, 0.2687], ["Si", 0.25, 0.75, 0.2687], ["Si", 0.5, 0.0, 0.2687], ["Si", 0.75, 0.25, 0.2687], ["Si", 0.5, 0.5, 0.2687], ["Si", 0.75, 0.75, 0.2687], ["Si", 0.125, 0.375, 0.2239], ["Si", 0.375, 0.125, 0.2239], ["Si", 0.125, 0.875, 0.2239], ["Si", 0.375, 0.625, 0.2239], ["Si", 0.625, 0.375, 0.2239], ["Si", 0.875, 0.125, 0.2239], ["Si", 0.625, 0.875, 0.2239], ["Si", 0.875, 0.625, 0.2239], ["Si", 0.0, 0.25, 0.1791], ["Si", 0.25, 0.0, 0.1791], ["Si", 0.0, 0.75, 0.1791], ["Si", 0.25, 0.5, 0.1791], ["Si", 0.5, 0.25, 0.1791], ["Si", 0.75, 0.0, 0.1791], ["Si", 0.5, 0.75, 0.1791], ["Si", 0.75, 0.5, 0.1791], ["Si", 0.125, 0.125, 0.1344], ["Si", 0.375, 0.375, 0.1344], ["Si", 0.125, 0.625, 0.1344], ["Si", 0.375, 0.875, 0.1344], ["Si", 0.625, 0.125, 0.1344], ["Si", 0.875, 0.375, 0.1344], ["Si", 0.625, 0.625, 0.1344], ["Si", 0.875, 0.875, 0.1344], ["Si", 0.9975, 0.0009, 0.0919], ["Si", 0.2582, 0.2451, 0.0875], ["Si", 0.0008, 0.4958, 0.0888], ["Si", 0.2569, 0.747, 0.0899], ["Si", 0.4986, 0.9963, 0.0899], ["Si", 0.753, 0.2522, 0.0906], ["Si", 0.501, 0.4958, 0.0884], ["Si", 0.752, 0.7503, 0.0907], ["Si", 0.1298, 0.3706, 0.0444], ["Si", 0.3822, 0.1137, 0.0404], ["Si", 0.1253, 0.8769, 0.0507], ["Si", 0.3834, 0.6263, 0.0428], ["Si", 0.6285, 0.3686, 0.0437], ["Si", 0.8783, 0.1274, 0.0471], ["Si", 0.6259, 0.8728, 0.0468], ["Si", 0.8718, 0.6242, 0.0458], ["Si", 0.0252, 0.2226, 0.0002], ["Si", 0.2242, 0.0038, 0.9998], ["Si", 0.0228, 0.7344, 0.0068], ["Si", 0.2309, 0.5222, 0.0013], ["Si", 0.5597, 0.1937, 0.0016], ["Si", 0.7279, 0.0245, 0.0059], ["Si", 0.5273, 0.7368, 0.9963], ["Si", 0.7298, 0.5204, 0.9999], ["O", 0.1332, 0.1826, 0.8554], ["O", 0.0936, 0.5819, 0.6766], ["Be", 0.4859, 0.2439, 0.5849], ["Be", 0.3637, 0.6291, 0.7276], ["O", 0.3255, 0.6081, 0.8123], ["O", 0.3704, 0.8359, 0.7951], ["Be", 0.3206, 0.0801, 0.7219], ["O", 0.6703, 0.777, 0.692], ["Be", 0.6042, 0.1288, 0.5135], ["O", 0.1272, 0.6168, 0.8998], ["O", 0.7733, 0.5608, 0.7017], ["Be", 0.3151, 0.1883, 0.6534], ["Be", 0.2149, 0.8058, 0.5997], ["O", 0.5446, 0.5816, 0.6671], ["O", 0.4994, 0.2131, 0.8641], ["Be", 0.8706, 0.3602, 0.9361], ["Be", 0.8543, 0.2219, 0.6115], ["O", 0.6421, 0.9254, 0.7577], ["Hf", 0.1422, 0.8099, 0.9061], ["O", 0.4801, 0.8116, 0.9551], ["O", 0.6119, 0.0947, 0.6878], ["O", 0.5429, 0.2021, 0.7833], ["Be", 0.8351, 0.2335, 0.8615], ["O", 0.7963, 0.9553, 0.9659], ["Be", 0.9704, 0.4889, 0.8002], ["Be", 0.4174, 0.8589, 0.7476], ["Be", 0.288, 0.3998, 0.5732], ["Be", 0.8018, 0.9634, 0.5855], ["Be", 0.1322, 0.1888, 0.6036], ["Be", 0.851, 0.4437, 0.7233], ["O", 0.2079, 0.1093, 0.6373], ["Be", 0.6039, 0.8946, 0.5273], ["Be", 0.154, 0.5216, 0.7166], ["O", 0.7679, 0.5089, 0.5345], ["O", 0.0119, 0.9645, 0.6784], ["O", 0.1269, 0.7213, 0.5735], ["Be", 0.8239, 0.488, 0.8692], ["Be", 0.5298, 0.7259, 0.677], ["Be", 0.1695, 0.9887, 0.6612], ["O", 0.9735, 0.4866, 0.5878], ["Be", 0.0758, 0.8433, 0.8007], ["Be", 0.3893, 0.9058, 0.9299], ["Be", 0.6798, 0.296, 0.7868], ["O", 0.9233, 0.403, 0.6811], ["O", 0.7845, 0.314, 0.7451], ["O", 0.472, 0.5466, 0.8648], ["Be", 0.3358, 0.3981, 0.7506], ["O", 0.0721, 0.9676, 0.895], ["O", 0.432, 0.7494, 0.7168], ["O", 0.9775, 0.3391, 0.8011], ["O", 0.9374, 0.7497, 0.6579], ["O", 0.3246, 0.8168, 0.8874], ["O", 0.2556, 0.914, 0.9586], ["O", 0.1767, 0.1812, 0.7743], ["Be", 0.4238, 0.4759, 0.5359], ["Be", 0.8203, 0.6227, 0.7441], ["O", 0.2941, 0.5299, 0.5496], ["Be", 0.2061, 0.6394, 0.5408], ["O", 0.1289, 0.633, 0.9974], ["Be", 0.464, 0.0787, 0.7897], ["Hf", 0.0525, 0.0326, 0.7407], ["Be", 0.7877, 0.7693, 0.5329], ["O", 0.3307, 0.8424, 0.5767], ["O", 0.9527, 0.9122, 0.5894], ["O", 0.0767, 0.7625, 0.841], ["O", 0.7661, 0.3143, 0.5877], ["O", 0.267, 0.4755, 0.954], ["O", 0.8361, 0.1048, 0.5754], ["O", 0.8974, 0.7029, 0.5508], ["O", 0.5298, 0.5216, 0.5003], ["Hf", 0.9216, 0.5591, 0.6457], ["Be", 0.5963, 0.4969, 0.849], ["O", 0.0305, 0.2154, 0.7147], ["O", 0.8818, 0.3578, 0.4641], ["Be", 0.9562, 0.2643, 0.6726], ["Be", 0.9982, 0.7802, 0.5705], ["Be", 0.8509, 0.9625, 0.8702], ["Be", 0.4876, 0.3075, 0.8152], ["Be", 0.1962, 0.104, 0.8177], ["O", 0.7504, 0.5479, 0.6197], ["O", 0.2152, 0.6443, 0.7386], ["Hf", 0.7841, 0.7255, 0.8409], ["O", 0.9938, 0.7962, 0.9586], ["Be", 0.4668, 0.8208, 0.5893], ["O", 0.5098, 0.8004, 0.5393], ["O", 0.586, 0.165, 0.5607], ["O", 0.1845, 0.3309, 0.5939], ["O", 0.4431, 0.2095, 0.6329], ["O", 0.3085, 0.2139, 0.7051], ["Be", 0.8735, 0.8629, 0.9415], ["O", 0.5623, 0.0054, 0.4932], ["O", 0.6068, 0.7834, 0.8356], ["Be", 0.7365, 0.0746, 0.6638], ["O", 0.0136, 0.5335, 0.5012], ["Be", 0.972, 0.0449, 0.5652], ["O", 0.5531, 0.0176, 0.8293], ["Be", 0.6992, 0.8084, 0.7394], ["O", 0.3398, 0.0652, 0.8223], ["O", 0.2126, 0.1946, 0.491], ["O", 0.1469, 0.9669, 0.8034], ["O", 0.7123, 0.7057, 0.4914], ["O", 0.629, 0.6269, 0.9858], ["O", 0.5299, 0.2381, 0.9528], ["O", 0.9122, 0.1068, 0.7749], ["Be", 0.9216, 0.8956, 0.6437], ["Be", 0.6016, 0.1549, 0.8318], ["Hf", 0.0937, 0.7656, 0.6939], ["O", 0.9629, 0.2737, 0.9567], ["O", 0.109, 0.5312, 0.8112], ["O", 0.7172, 0.2044, 0.4977], ["Hf", 0.1603, 0.3372, 0.818], ["O", 0.6067, 0.3971, 0.8143], ["O", 0.7397, 0.1969, 0.8246], ["Be", 0.0496, 0.3689, 0.5972], ["Be", 0.6818, 0.5768, 0.6623], ["Be", 0.924, 0.2503, 0.762], ["Be", 0.6626, 0.8529, 0.6502], ["Be", 0.4414, 0.0649, 0.8606], ["O", 0.8437, 0.8334, 0.8931], ["O", 0.4358, 0.0114, 0.7424], ["Be", 0.6691, 0.5732, 0.5097], ["O", 0.0288, 0.836, 0.7527], ["O", 0.9181, 0.5751, 0.8463], ["O", 0.0191, 0.0248, 0.496], ["Be", 0.4825, 0.1707, 0.9135], ["Be", 0.2108, 0.5027, 0.9088], ["O", 0.9177, 0.5323, 0.7572], ["O", 0.7728, 0.7254, 0.7729], ["Be", 0.2061, 0.6097, 0.7882], ["O", 0.5365, 0.8174, 0.632], ["O", 0.8098, 0.196, 0.6656], ["O", 0.3577, 0.3664, 0.8011], ["O", 0.3755, 0.3701, 0.4669], ["Be", 0.5372, 0.2153, 0.6702], ["O", 0.1932, 0.8445, 0.6475], ["O", 0.1272, 0.1155, 0.9883], ["Be", 0.9156, 0.5582, 0.5406], ["O", 0.4075, 0.4919, 0.7241], ["O", 0.5933, 0.3365, 0.6884], ["O", 0.4261, 0.3602, 0.5649], ["O", 0.1904, 0.3995, 0.7409], ["Be", 0.0411, 0.0941, 0.8777], ["O", 0.3788, 0.8797, 0.4647], ["Be", 0.7299, 0.2082, 0.5571], ["O", 0.7083, 0.5699, 0.866], ["Be", 0.5156, 0.4631, 0.692], ["Be", 0.5753, 0.0162, 0.7272], ["O", 0.8966, 0.1029, 0.8704], ["O", 0.219, 0.9874, 0.7132], ["O", 0.2644, 0.7256, 0.5024], ["O", 0.804, 0.4628, 0.9602], ["Be", 0.1176, 0.1171, 0.5143], ["O", 0.7866, 0.942, 0.8255], ["O", 0.8448, 0.3556, 0.8858], ["Be", 0.8261, 0.079, 0.8126], ["Be", 0.1736, 0.2563, 0.7274], ["Be", 0.724, 0.2803, 0.6982], ["O", 0.7293, 0.8894, 0.5497], ["O", 0.7695, 0.9491, 0.6397], ["Be", 0.3549, 0.4839, 0.8404], ["Be", 0.7583, 0.4521, 0.5812], ["O", 0.2476, 0.4223, 0.8693], ["O", 0.0909, 0.1157, 0.5626], ["O", 0.8673, 0.8648, 0.4626], ["Be", 0.3687, 0.8061, 0.5293], ["O", 0.9951, 0.2524, 0.622], ["Be", 0.6427, 0.9192, 0.8108], ["Be", 0.2872, 0.9385, 0.809], ["O", 0.4329, 0.0356, 0.9106], ["Hf", 0.4329, 0.7237, 0.8458], ["Be", 0.0618, 0.618, 0.8527]]}, "structure_after_r2scan": {"lattice_angstrom": [[10.88, 0.0, 0.0], [0.0, 10.88, 0.0], [0.0, 0.0, 30.366]], "sites_fractional": [["Si", 0.9744, 0.9714, 0.4459], ["Si", 0.2711, 0.2681, 0.4492], ["Si", 0.9792, 0.481, 0.4543], ["Si", 0.277, 0.774, 0.4486], ["Si", 0.4866, 0.9804, 0.4424], ["Si", 0.7758, 0.2674, 0.4504], ["Si", 0.4799, 0.4757, 0.4483], ["Si", 0.7667, 0.7664, 0.4433], ["Si", 0.1255, 0.3792, 0.4069], ["Si", 0.3777, 0.1297, 0.4027], ["Si", 0.1239, 0.8686, 0.4039], ["Si", 0.3757, 0.623, 0.4046], ["Si", 0.6301, 0.374, 0.4054], ["Si", 0.8745, 0.1231, 0.4035], ["Si", 0.6263, 0.8726, 0.3991], ["Si", 0.8775, 0.6179, 0.4041], ["Si", 0.0025, 0.2511, 0.3603], ["Si", 0.2483, 0.0, 0.3597], ["Si", 0.0002, 0.7455, 0.3588], ["Si", 0.2476, 0.5008, 0.3596], ["Si", 0.5042, 0.2518, 0.3587], ["Si", 0.7504, 0.0032, 0.3574], ["Si", 0.4984, 0.7457, 0.3578], ["Si", 0.7489, 0.5003, 0.3589], ["Si", 0.125, 0.125, 0.3135], ["Si", 0.375, 0.375, 0.3135], ["Si", 0.125, 0.625, 0.3135], ["Si", 0.375, 0.875, 0.3135], ["Si", 0.625, 0.125, 0.3135], ["Si", 0.875, 0.375, 0.3135], ["Si", 0.625, 0.625, 0.3135], ["Si", 0.875, 0.875, 0.3135], ["Si", 0.0, 0.0, 0.2687], ["Si", 0.25, 0.25, 0.2687], ["Si", 0.0, 0.5, 0.2687], ["Si", 0.25, 0.75, 0.2687], ["Si", 0.5, 0.0, 0.2687], ["Si", 0.75, 0.25, 0.2687], ["Si", 0.5, 0.5, 0.2687], ["Si", 0.75, 0.75, 0.2687], ["Si", 0.125, 0.375, 0.2239], ["Si", 0.375, 0.125, 0.2239], ["Si", 0.125, 0.875, 0.2239], ["Si", 0.375, 0.625, 0.2239], ["Si", 0.625, 0.375, 0.2239], ["Si", 0.875, 0.125, 0.2239], ["Si", 0.625, 0.875, 0.2239], ["Si", 0.875, 0.625, 0.2239], ["Si", 0.0, 0.25, 0.1791], ["Si", 0.25, 0.0, 0.1791], ["Si", 0.0, 0.75, 0.1791], ["Si", 0.25, 0.5, 0.1791], ["Si", 0.5, 0.25, 0.1791], ["Si", 0.75, 0.0, 0.1791], ["Si", 0.5, 0.75, 0.1791], ["Si", 0.75, 0.5, 0.1791], ["Si", 0.125, 0.125, 0.1344], ["Si", 0.375, 0.375, 0.1344], ["Si", 0.125, 0.625, 0.1344], ["Si", 0.375, 0.875, 0.1344], ["Si", 0.625, 0.125, 0.1344], ["Si", 0.875, 0.375, 0.1344], ["Si", 0.625, 0.625, 0.1344], ["Si", 0.875, 0.875, 0.1344], ["Si", 0.9942, 0.0046, 0.0915], ["Si", 0.2539, 0.2487, 0.0868], ["Si", 0.9967, 0.5002, 0.0885], ["Si", 0.2528, 0.7508, 0.0894], ["Si", 0.4926, 0.0007, 0.0892], ["Si", 0.7496, 0.257, 0.0899], ["Si", 0.4976, 0.4994, 0.0877], ["Si", 0.7464, 0.7552, 0.0904], ["Si", 0.1236, 0.3745, 0.0436], ["Si", 0.3765, 0.1193, 0.0385], ["Si", 0.1223, 0.8818, 0.0496], ["Si", 0.3776, 0.6301, 0.042], ["Si", 0.6246, 0.3745, 0.0423], ["Si", 0.8725, 0.1292, 0.0464], ["Si", 0.62, 0.8784, 0.0461], ["Si", 0.8667, 0.6302, 0.0457], ["Si", 0.015, 0.2289, 0.9992], ["Si", 0.2133, 0.0121, 0.9973], ["Si", 0.0174, 0.7405, 0.0061], ["Si", 0.2232, 0.5275, 0.0001], ["Si", 0.5565, 0.1987, 0.0006], ["Si", 0.7207, 0.0298, 0.0045], ["Si", 0.5177, 0.7455, 0.9952], ["Si", 0.7228, 0.5325, 0.9986], ["O", 0.1257, 0.1885, 0.8533], ["O", 0.0844, 0.5926, 0.6752], ["Be", 0.4773, 0.2514, 0.5818], ["Be", 0.3538, 0.6423, 0.7279], ["O", 0.3126, 0.618, 0.8111], ["O", 0.3585, 0.8434, 0.7933], ["Be", 0.3158, 0.0811, 0.7188], ["O", 0.6619, 0.7937, 0.6942], ["Be", 0.5968, 0.1427, 0.5093], ["O", 0.1175, 0.6303, 0.8979], ["O", 0.7666, 0.5695, 0.6986], ["Be", 0.3095, 0.1898, 0.6499], ["Be", 0.2052, 0.7807, 0.6013], ["O", 0.5382, 0.5913, 0.6667], ["O", 0.4887, 0.2234, 0.8629], ["Be", 0.8591, 0.3714, 0.9359], ["Be", 0.8424, 0.2345, 0.6112], ["O", 0.6471, 0.9472, 0.7585], ["Hf", 0.126, 0.8182, 0.9035], ["O", 0.4627, 0.8192, 0.9543], ["O", 0.6035, 0.1076, 0.6873], ["O", 0.5304, 0.213, 0.782], ["Be", 0.8217, 0.2479, 0.8609], ["O", 0.7835, 0.9635, 0.9626], ["Be", 0.9548, 0.5001, 0.8006], ["Be", 0.4032, 0.8685, 0.746], ["Be", 0.2761, 0.4033, 0.5672], ["Be", 0.7897, 0.9725, 0.5845], ["Be", 0.1241, 0.1978, 0.6005], ["Be", 0.8428, 0.4507, 0.7222], ["O", 0.2024, 0.1133, 0.6322], ["Be", 0.5893, 0.9152, 0.5268], ["Be", 0.1465, 0.5321, 0.7151], ["O", 0.7655, 0.5162, 0.5311], ["O", 0.0036, 0.9734, 0.6754], ["O", 0.1113, 0.7233, 0.5693], ["Be", 0.8107, 0.5008, 0.8705], ["Be", 0.5264, 0.7358, 0.6777], ["Be", 0.1594, 0.9955, 0.6579], ["O", 0.9632, 0.4969, 0.5861], ["Be", 0.0635, 0.8566, 0.7979], ["Be", 0.3749, 0.9159, 0.928], ["Be", 0.6587, 0.3082, 0.7854], ["O", 0.9185, 0.4093, 0.6809], ["O", 0.7674, 0.3248, 0.7448], ["O", 0.4569, 0.5563, 0.8646], ["Be", 0.3264, 0.4163, 0.7518], ["O", 0.0279, 0.9667, 0.8869], ["O", 0.4218, 0.7606, 0.7149], ["O", 0.9596, 0.3497, 0.8032], ["O", 0.927, 0.7586, 0.6554], ["O", 0.3089, 0.8315, 0.8836], ["O", 0.2366, 0.9271, 0.9534], ["O", 0.1696, 0.1924, 0.7718], ["Be", 0.4119, 0.4784, 0.5311], ["Be", 0.8063, 0.6309, 0.7429], ["O", 0.2775, 0.5275, 0.54], ["Be", 0.1841, 0.6375, 0.5347], ["O", 0.1216, 0.6383, 0.9951], ["Be", 0.4553, 0.0861, 0.7885], ["Hf", 0.0451, 0.0507, 0.7378], ["Be", 0.7744, 0.7814, 0.5315], ["O", 0.3325, 0.7694, 0.5839], ["O", 0.9412, 0.9216, 0.5878], ["O", 0.0707, 0.7687, 0.8364], ["O", 0.755, 0.3234, 0.5854], ["O", 0.2572, 0.4825, 0.9521], ["O", 0.825, 0.1139, 0.5749], ["O", 0.8849, 0.7147, 0.5482], ["O", 0.5246, 0.5278, 0.4979], ["Hf", 0.9125, 0.5676, 0.6456], ["Be", 0.5818, 0.506, 0.8494], ["O", 0.0471, 0.2133, 0.7041], ["O", 0.8845, 0.3647, 0.4627], ["Be", 0.9568, 0.2728, 0.6706], ["Be", 0.9865, 0.7898, 0.5688], ["Be", 0.8758, 0.9602, 0.8711], ["Be", 0.4732, 0.3169, 0.8157], ["Be", 0.1892, 0.1132, 0.8149], ["O", 0.7418, 0.5549, 0.6167], ["O", 0.2048, 0.6555, 0.7375], ["Hf", 0.7713, 0.7344, 0.8407], ["O", 0.9855, 0.8049, 0.9583], ["Be", 0.4655, 0.8089, 0.5906], ["O", 0.4919, 0.8258, 0.5386], ["O", 0.5772, 0.1735, 0.5567], ["O", 0.1734, 0.339, 0.5899], ["O", 0.4371, 0.2162, 0.6295], ["O", 0.3087, 0.2139, 0.7014], ["Be", 0.8596, 0.8638, 0.9415], ["O", 0.5548, 0.0185, 0.4892], ["O", 0.5948, 0.7952, 0.8337], ["Be", 0.7278, 0.0853, 0.6632], ["O", 0.0146, 0.547, 0.4999], ["Be", 0.9611, 0.0575, 0.5688], ["O", 0.5468, 0.0289, 0.8286], ["Be", 0.6958, 0.8259, 0.7408], ["O", 0.332, 0.073, 0.8207], ["O", 0.2156, 0.202, 0.4911], ["O", 0.1389, 0.9774, 0.8015], ["O", 0.7031, 0.7147, 0.4894], ["O", 0.6219, 0.6386, 0.9837], ["O", 0.5321, 0.2429, 0.9511], ["O", 0.9023, 0.1204, 0.7737], ["Be", 0.9122, 0.9041, 0.6425], ["Be", 0.5931, 0.1658, 0.8307], ["Hf", 0.083, 0.7788, 0.693], ["O", 0.9487, 0.282, 0.9566], ["O", 0.0958, 0.5394, 0.8086], ["O", 0.7146, 0.2131, 0.4952], ["Hf", 0.1471, 0.3462, 0.8166], ["O", 0.5901, 0.4089, 0.8133], ["O", 0.7302, 0.2104, 0.8223], ["Be", 0.0393, 0.3785, 0.5944], ["Be", 0.6728, 0.576, 0.6594], ["Be", 0.8818, 0.2635, 0.7728], ["Be", 0.659, 0.8628, 0.6514], ["Be", 0.4324, 0.0748, 0.8596], ["O", 0.8348, 0.8289, 0.8936], ["O", 0.4308, 0.0168, 0.7411], ["Be", 0.6645, 0.5797, 0.5071], ["O", 0.0157, 0.8507, 0.7504], ["O", 0.9064, 0.5841, 0.8456], ["O", 0.0351, 0.0266, 0.4887], ["Be", 0.476, 0.1794, 0.9127], ["Be", 0.1992, 0.5135, 0.9078], ["O", 0.9015, 0.5391, 0.757], ["O", 0.7629, 0.7342, 0.7722], ["Be", 0.1916, 0.6259, 0.788], ["O", 0.5391, 0.8224, 0.631], ["O", 0.8004, 0.2069, 0.6642], ["O", 0.3448, 0.3772, 0.8012], ["O", 0.3782, 0.3713, 0.4633], ["Be", 0.5229, 0.2262, 0.6696], ["O", 0.179, 0.8501, 0.6438], ["O", 0.1159, 0.1222, 0.985], ["Be", 0.9093, 0.5707, 0.5392], ["O", 0.4017, 0.5067, 0.7254], ["O", 0.5823, 0.3479, 0.6868], ["O", 0.4151, 0.3648, 0.5605], ["O", 0.1855, 0.4082, 0.7375], ["Be", 0.0281, 0.1058, 0.8744], ["O", 0.3772, 0.8849, 0.4551], ["Be", 0.7204, 0.2146, 0.5562], ["O", 0.6938, 0.5792, 0.8654], ["Be", 0.5071, 0.4752, 0.6927], ["Be", 0.5718, 0.0288, 0.7276], ["O", 0.8876, 0.122, 0.8667], ["O", 0.2116, 0.9906, 0.7101], ["O", 0.2574, 0.7358, 0.5003], ["O", 0.7979, 0.4812, 0.9578], ["Be", 0.1164, 0.1216, 0.5121], ["O", 0.7901, 0.9467, 0.8271], ["O", 0.8299, 0.3677, 0.8859], ["Be", 0.8248, 0.086, 0.8154], ["Be", 0.1752, 0.2633, 0.7236], ["Be", 0.7112, 0.2872, 0.6973], ["O", 0.7169, 0.9023, 0.5476], ["O", 0.7611, 0.9602, 0.6387], ["Be", 0.3402, 0.4948, 0.8398], ["Be", 0.7549, 0.4607, 0.5783], ["O", 0.2306, 0.433, 0.868], ["O", 0.0777, 0.1253, 0.5593], ["O", 0.8672, 0.8698, 0.4598], ["Be", 0.3587, 0.7819, 0.5348], ["O", 0.9843, 0.2627, 0.6188], ["Be", 0.6415, 0.9325, 0.8116], ["Be", 0.2772, 0.9445, 0.81], ["O", 0.4222, 0.0453, 0.9093], ["Hf", 0.4217, 0.7333, 0.8447], ["Be", 0.0498, 0.6274, 0.8504]]}, "definitions": "The barrier for holes is the channel's valence edge less the insulator's, and that for electrons is the insulator's conduction edge less the channel's. By our own rule, the glass's valence edge passes over one filled level for every 20 anions, which in oxides usually puts it 0.2 to 0.7 eV under the highest, and with nitrogen can put it further. Its conduction edge passes over up to as many empty levels that are spread over fewer than ten atoms.", "run_times": ["r²SCAN and HSE06 on the channel's crystal in our DFT code (8 atoms): 26 s on 16 vCPUs (Intel Xeon).", "melt, quench and vibrations of the glass with PET-MAD, 6 runs (141 atoms): 4,063 to 6,472 s each on 4 vCPUs (AMD EPYC).", "r²SCAN relaxation of the glass in our DFT code, 6 runs (141 atoms): 141 to 442 s each on 16 vCPUs (AMD EPYC, Intel Xeon).", "levels of the glass in our DFT code, once with HSE06 and twice with dielectric-dependent PBE0, 6 runs (141 atoms): 190 to 374 s each on 16 vCPUs (AMD EPYC).", "melt and quench of the insulator on the channel with PET-MAD, 10 runs (259 atoms): 1,436 to 1,662 s each on 16 vCPUs (AMD EPYC).", "r²SCAN relaxation of the stack in our DFT code, 10 runs (259 atoms): 116 to 471 s each on 16 vCPUs (AMD EPYC, Intel Xeon)."]}